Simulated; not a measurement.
{"material": "amorphous Al₅₆Si₄₄ oxide", "family": "silicate glasses and oxynitrides", "design": {"base": "Si", "second": "Al", "second_percent": 56, "third": null, "third_percent": 0, "fourth": null, "fourth_percent": 0, "nitrogen": 0}, "nominal_atomic_percent": {"Al": 20.59, "O": 63.24, "Si": 16.18}, "method": "One cell of this glass, which learned potentials quenched from the melt and DFT then relaxed. One cell's values scatter about the glass's. Springs kept the hot anions from pairing. So fast a quench leaves more disorder than a real glass has, and the composition may really crystallise or unmix. VASP then calculated the cells in r²SCAN+rVV10 at one k-point, without spin. A cell counts as relaxed if no force is over 0.15 eV/Å. A learned potential proposes how the ions follow a strain or a field, and directions in which it slides are pinned. That can leave one cell's modulus a fifth too high. The moduli are Voigt's averages, an upper bound. Neighbours are counted within 1.32 times the cation's usual distance to its three nearest anions, and their means are over the cations. The mean bond length averages each kind of bond's median. The formation energy is from the elements' crystals and molecules, whose runs had their own cutoff and k-meshes, with no correction. The electrons' responses are plain r²SCAN's. The spectrum is of independent electrons on a finer mesh, with the empty bands raised by HSE06's shift. Tauc's line is fitted where α is 30,000 to 200,000 per cm, and no gap is given where it ends well below the cells' lowest transitions. The index is at 633 nm, from ε∞ in a finite field, with that spectrum's dispersion.", "check_against_measurements": {"summary": "Against measurements on dense films and bulk glasses of oxides and oxynitrides, this method's mean error, and its root-mean-square error in a change, were: density 1% low and 5% (45 cases); Young's modulus 18% low and 21% (29 cases); index 1% high and 3% (34 cases); dielectric constant κ 3% low and 37% (76 cases); Tauc gap 13% low and 23% (31 cases, and 1 with no value). Over amorphous materials of all sorts, they were 1% high and 2% for 50 bond lengths, and 1% high and 13% for 53 coordination numbers. No formation energy or thermal conductivity was compared.", "properties": {"density": {"bar": "met", "least_change_taken_as_resolved": "12%"}, "Young's modulus": {"bar": "missed, with an error in a change of 21% (23% among films), against a bar of 11% and 64% for predicting no change", "least_change_taken_as_resolved": "26%"}, "refractive index": {"bar": "missed, with an error in a change of 4.1% among films, against a bar of 3.5% and 19% for predicting no change", "least_change_taken_as_resolved": "7%"}, "dielectric constant κ": {"bar": "missed, with an error in a change of 37% (45% among films), against a bar of 15% and 90% for predicting no change", "least_change_taken_as_resolved": "45%"}, "Tauc gap": {"bar": "missed, with an error in a change of 23%, against a bar of 9% and 39% for predicting no change", "least_change_taken_as_resolved": "26%"}, "mean bond length": {"bar": "missed, with an error in a change of 2.7% among films, against a bar of 2% and 22% for predicting no change", "least_change_taken_as_resolved": "4%"}, "mean coordination number": {"bar": "missed, with an error in a change of 13% (15% among films), against a bar of 10% and 69% for predicting no change", "least_change_taken_as_resolved": "17%"}}}, "atoms_in_the_cell": {"Al": 20, "O": 62, "Si": 16}, "density_g_per_cm3": 2.74, "youngs_modulus_gpa": 102.816, "mean_coordination": 4.278, "mean_bond_length_angstrom": 1.729, "formation_energy_ev_per_atom": -3.056, "bulk_modulus_gpa": 73.329, "shear_modulus_gpa": 40.596, "failures": [], "structure_from_the_learned_potential": {"cubic_cell_side_angstrom": 10.707, "positions_angstrom": {"Al": [[1.396, 3.85, 5.869], [2.23, 5.978, 7.809], [1.606, 8.975, 0.802], [3.792, 3.596, 10.506], [4.258, 0.413, 7.577], [10.205, 5.65, 8.726], [4.948, 10.399, 1.469], [9.125, 2.703, 9.251], [7.941, 0.749, 1.24], [9.43, 5.296, 5.414], [10.12, 10.667, 10.363], [7.23, 9.039, 1.0], [1.557, 6.393, 0.119], [9.215, 8.042, 10.365], [1.28, 3.474, 9.296], [6.937, 9.371, 8.486], [7.962, 6.493, 7.425], [6.98, 5.147, 4.579], [7.89, 2.463, 5.97], [0.196, 5.819, 3.214]], "O": [[6.208, 9.591, 5.094], [9.579, 5.38, 7.147], [0.59, 2.343, 5.982], [1.56, 4.309, 7.673], [10.632, 0.068, 7.026], [10.045, 9.342, 9.166], [5.135, 1.522, 8.642], [0.296, 9.559, 4.476], [7.438, 10.381, 2.724], [1.88, 9.187, 2.451], [2.029, 6.869, 6.354], [4.246, 6.202, 1.708], [9.054, 9.914, 0.849], [0.309, 7.781, 0.406], [3.06, 3.808, 5.563], [5.22, 3.345, 0.73], [8.215, 7.453, 1.18], [5.37, 4.645, 4.719], [7.197, 5.869, 3.037], [4.648, 7.63, 5.954], [1.6, 5.99, 2.052], [7.868, 6.255, 5.632], [10.24, 4.1, 9.614], [5.356, 8.579, 1.202], [3.878, 6.213, 8.131], [10.189, 6.983, 4.387], [4.13, 0.567, 5.884], [7.839, 0.999, 5.038], [5.346, 9.676, 7.667], [1.054, 6.411, 9.077], [7.491, 4.905, 0.647], [0.441, 1.957, 8.731], [3.118, 6.612, 4.055], [8.17, 10.317, 7.73], [9.664, 5.436, 2.091], [9.08, 2.298, 7.431], [8.542, 9.075, 4.566], [4.623, 10.588, 3.141], [5.296, 6.583, 10.157], [1.181, 10.58, 10.673], [2.308, 0.629, 3.997], [3.596, 10.706, 0.429], [2.353, 4.692, 10.415], [6.97, 8.028, 7.255], [2.582, 2.287, 10.133], [6.556, 2.949, 6.989], [8.288, 3.899, 4.993], [2.895, 7.752, 0.203], [7.562, 2.415, 1.572], [4.557, 2.241, 3.992], [3.302, 4.205, 3.013], [9.178, 1.413, 10.447], [6.626, 5.565, 8.087], [7.455, 8.713, 9.958], [9.859, 8.36, 6.649], [2.742, 9.004, 4.961], [0.341, 4.738, 4.684], [8.96, 6.806, 9.081], [7.24, 3.019, 9.614], [6.453, 0.019, 0.569], [4.865, 4.039, 9.016], [2.821, 0.145, 8.543]], "Si": [[2.603, 0.608, 10.046], [8.149, 5.906, 1.778], [3.105, 5.756, 2.729], [7.504, 10.29, 4.353], [5.77, 8.698, 6.336], [10.622, 1.653, 7.211], [4.48, 7.344, 0.607], [4.121, 3.727, 4.381], [3.125, 7.515, 5.386], [9.633, 9.663, 7.606], [6.828, 3.437, 0.606], [1.79, 9.805, 3.924], [5.985, 2.852, 8.452], [5.221, 5.713, 8.777], [9.937, 8.477, 4.99], [3.935, 0.783, 4.298]]}}, "structure_relaxed_by_dft": {"cubic_cell_side_angstrom": 10.628, "positions_angstrom": {"Al": [[1.398, 3.806, 5.828], [2.206, 5.934, 7.742], [1.607, 8.909, 0.812], [3.755, 3.57, 10.442], [4.201, 0.405, 7.525], [10.128, 5.607, 8.675], [4.946, 10.342, 1.445], [9.044, 2.685, 9.162], [7.899, 0.78, 1.17], [9.378, 5.266, 5.366], [10.06, 10.606, 10.287], [7.214, 8.998, 1.062], [1.552, 6.346, 0.12], [9.159, 7.989, 10.308], [1.263, 3.437, 9.242], [6.856, 9.329, 8.485], [7.924, 6.45, 7.385], [6.928, 5.142, 4.559], [7.817, 2.436, 5.894], [0.213, 5.74, 3.171]], "O": [[6.148, 9.506, 5.077], [9.515, 5.324, 7.1], [0.598, 2.3, 5.914], [1.545, 4.262, 7.627], [10.544, 0.039, 6.947], [9.974, 9.273, 9.106], [5.061, 1.504, 8.602], [0.28, 9.494, 4.456], [7.303, 10.242, 2.647], [1.881, 9.117, 2.457], [1.986, 6.796, 6.277], [4.255, 6.116, 1.663], [9.019, 9.867, 0.882], [0.309, 7.724, 0.418], [3.067, 3.736, 5.566], [5.172, 3.309, 0.752], [8.191, 7.411, 1.206], [5.319, 4.662, 4.699], [7.128, 5.834, 3.008], [4.619, 7.539, 5.925], [1.601, 5.943, 2.02], [7.825, 6.248, 5.59], [10.155, 4.068, 9.563], [5.346, 8.529, 1.225], [3.845, 6.183, 8.072], [10.116, 6.903, 4.337], [4.11, 0.594, 5.842], [7.774, 0.984, 4.937], [5.274, 9.594, 7.642], [1.047, 6.383, 9.006], [7.423, 4.896, 0.608], [0.409, 1.924, 8.673], [3.126, 6.617, 3.986], [8.084, 10.259, 7.689], [9.597, 5.346, 2.059], [8.998, 2.276, 7.349], [8.459, 8.977, 4.462], [4.579, 10.5, 3.11], [5.305, 6.581, 10.054], [1.177, 10.509, 10.62], [2.283, 0.667, 3.966], [3.591, 10.598, 0.402], [2.328, 4.661, 10.35], [6.917, 7.969, 7.261], [2.554, 2.266, 10.063], [6.469, 2.892, 6.906], [8.224, 3.883, 4.942], [2.893, 7.699, 0.208], [7.535, 2.427, 1.59], [4.587, 2.233, 3.944], [3.256, 4.163, 3.015], [9.081, 1.405, 10.359], [6.592, 5.481, 8.001], [7.42, 8.667, 9.933], [9.729, 8.27, 6.594], [2.73, 8.975, 4.972], [0.362, 4.682, 4.639], [8.887, 6.759, 9.026], [7.174, 2.992, 9.536], [6.409, 0.075, 0.497], [4.815, 4.014, 8.958], [2.753, 0.129, 8.457]], "Si": [[2.581, 0.593, 9.967], [8.093, 5.861, 1.761], [3.105, 5.713, 2.695], [7.413, 10.187, 4.283], [5.724, 8.614, 6.324], [10.539, 1.621, 7.139], [4.482, 7.301, 0.601], [4.11, 3.699, 4.366], [3.102, 7.467, 5.346], [9.538, 9.579, 7.552], [6.776, 3.419, 0.607], [1.775, 9.756, 3.919], [5.92, 2.827, 8.382], [5.195, 5.678, 8.698], [9.844, 8.394, 4.936], [3.917, 0.795, 4.258]]}}, "run_times": ["melt and quench on the learned potential PET-MAD-S 1.6 (with VASP's single points, to correct its pressure), 5 runs (98 atoms): 3,526 to 5,509 s each on 4 vCPUs (AMD EPYC, Intel Xeon).", "r²SCAN+rVV10 relaxation in VASP, 6 runs (98 to 103 atoms): 179 to 412 s each on 16 vCPUs (AMD EPYC, Intel Xeon).", "r²SCAN response to a field in VASP, 4 runs (98 to 103 atoms): 482 to 956 s each on 16 vCPUs (AMD EPYC, Intel Xeon).", "r²SCAN+rVV10 force constants in VASP, 4 runs (98 to 103 atoms): 470 to 578 s each on 16 vCPUs (AMD EPYC).", "r²SCAN+rVV10 elastic constants in VASP, 6 runs (98 to 103 atoms): 525 to 834 s each on 16 vCPUs (AMD EPYC).", "HSE06 levels in VASP, 4 runs (98 to 103 atoms): 80 to 139 s each on 16 vCPUs (AMD EPYC, Intel Xeon).", "r²SCAN optical spectrum in VASP, 4 runs (98 to 103 atoms): 331 to 676 s each on 16 vCPUs (AMD EPYC, Intel Xeon).", "melt and quench on the learned potential PET-MAD-S 1.6 (103 atoms): 5,330 s on 4 vCPUs (AMD EPYC)."]}